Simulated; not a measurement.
{"formula": "Am5Ru2O12", "space_group": "C2/m", "property": "Mössbauer parameters", "of": {"nucleus": "99Ru"}, "method": {"name": "r²SCAN", "program": "dft", "known_error": "In our tests its isomer shifts missed 11 measured ones by 0.06 mm/s on average, of a range of 1.9."}, "notes": ["The parameters are for atoms at rest. Velocities are for the γ ray of 89.4 keV. The coupling is eQVzz, for the excited level's tabulated quadrupole moment Q of +231 mb (Stone, IAEA, INDC(NDS)-0833, 2021).", "The hyperfine field rests on the calculated magnetic order, leaves out its orbital and dipolar parts, which can be as large, and isn't given as a value. In our tests on two oxides, with parallel spins, it was 0.9 and 2.9 times the measured one.", "The isomer shift is against Ru metal, from the density at the nucleus by a straight line that is fitted to the measured shifts of 11 sites. Four of those are complex ions, which we calculated in salts of our own choice. We haven't compared this nucleus's calculated couplings with measured ones.", "Spin–orbit coupling is left out, which can move the gradients at and beside Am. In our tests it moved some heavy elements' by next to nothing, and Bi's in Bi₂Se₃ by over half.", "The gradients are those of the magnetic state, whose order, uneven filling of the orbitals or slight distortion can give a site a gradient or an asymmetry that the structure's symmetry forbids.", "The gradient at Ru depends on how its open d shell is filled, which spin–orbit coupling, left out here, can change. In our tests on four salts of Fe with nearly degenerate d orbitals, the splittings were mostly 1.6 to 3 times too large.", "The remaining notes are on the crystal's structure and ground state.", "Nearly all the compounds of Am from which the hull is built are copies of like elements' compounds, so a missing competing phase is likelier than usual.", "A partly filled 5f shell has several states in r²SCAN, and a calculation can end in one that is up to 0.1 eV per atom above the lowest, with another gap and another ranking of the magnetic orders. In our tests against measurement, r²SCAN bound trivalent americium too weakly, by about 0.8 eV for each Am atom, and tetravalent by 0.4. So it can make americium divalent where it really isn't.", "The ground state's moments on americium are the spins alone, without the orbital moments that spin–orbit coupling brings. In trivalent americium, the usual kind, the orbital moment cancels the spin, so americium may really have no moment.", "r²SCAN puts the filled 5f levels of americium too high and the empty ones too low, which can close a gap, and then makes its magnetic order unreliable.", "Without a U, r²SCAN can turn an insulating oxide or halide with moments into a metal.", "The magnetic orders were compared without spin–orbit coupling, which is strong on Ru, and can change which is lowest.", "r²SCAN can give a metal moments that are too large, or that the real one lacks, and can choose the wrong order."], "caution": "The crystal's structure or ground state is in some doubt; see the notes after the results.", "values": {"sites": {"Ru": {"isomer_shift_mm_per_s": -0.33, "quadrupole_coupling_mm_per_s": 0.3, "Vzz_1e21_V_per_m2": 3.88, "asymmetry": 0.52, "Vzz_axis": "along b", "contact_hyperfine_field_T": null}}}, "structure": {"cell": {"a": 12.651, "b": 5.81, "c": 7.493, "beta": 107.37}, "sites": [["Am", "2a", 0, 0, 0], ["Am", "4i", 0.3101, 0, 0.149], ["Am", "4i", 0.3133, 0, 0.6636], ["Ru", "4h", 0, 0.2352, 0.5], ["O", "4i", -0.0009, 0, 0.6909], ["O", "4i", 0.4995, 0, 0.3191], ["O", "8j", 0.1529, 0.25, 0.074], ["O", "8j", 0.1648, 0.2585, 0.5844]], "relaxed_in": "r²SCAN", "starting_structure": "a guess, made by putting other elements into another crystal's structure, with its cell estimated from like compounds, by learned potentials and a fit to DFT's volumes"}, "ground_state": {"method": "r²SCAN", "program": "dft", "energy_above_hull_meV_per_atom": 17, "magnetic_order": "ferrimagnetic"}, "notes_on_the_results": {"notes": ["At Ru the calculation gives a contact hyperfine field of +29.4 T, counted as positive along the crystal's net spin moment.", "By Löwdin's projections, Ru's d orbitals hold 6.30 electrons, and dxy + dx²−y² − (dxz + dyz)/2 − dz² is +0.07, with z along the axis of Vzz. These counts move charge from anions to cations, so they compare only between sites with like neighbours, and to about 0.03 electron. A positive imbalance makes Vzz more positive, but uneven p orbitals, which aren't counted, often outweigh it.", "The remaining notes are on the crystal's structure and ground state.", "Spin–orbit coupling takes the ground state's density of states at the Fermi level from 0.52 to 0.69 per eV per atom. So large a change may come from a sharp peak, and is then unreliable."]}, "run_times": {"this_property": ["r²SCAN single point with electric field gradients, 2 runs (19 atoms, spin-polarised): 2.5 min (384 k-points) and 5.5 min (784 k-points) on 16 vCPUs (Intel Xeon).", "r²SCAN single point (19 atoms, 384 k-points, spin-polarised): 3.2 min on 16 vCPUs (Intel Xeon).", "Together these used 3.0 vCPU-hours."]}}